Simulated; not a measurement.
{"formula": "Sr2CrN3", "space_group": "P-1", "property": "point defect", "of": {"defect": "N vacancy", "site": ["N", "2i", 0.4003, 0.8377, 0.909]}, "method": {"name": "r²SCAN supercell at one k-point, searched from several starting structures in PBEsol, corrected for its size, and set against HSE06's band edges", "program": "VASP 6.6.1, with our DFT code for the band edges and the permittivity, and pydefect 0.10.1 for the correction", "known_error": "Seven anion vacancies' levels were 0.6 eV from measured ones on average; formation energies were 0.5 eV off for Schottky and Frenkel pairs, nearly all in halides, and a like calculation of neutral oxygen vacancies was 0.8 eV off."}, "notes": ["Charges from +3 to −1 were calculated, in a supercell of 60 atoms whose images lie 9.5 Å apart. There, at one mean-value k-point, away from Γ, VASP relaxed nine defect structures with PBEsol, and then, with r²SCAN, the best at each charge that the defect held. A relaxation stops, often at its first step in the second functional, once it is predicted to gain under 4 meV more in the first or 8 meV in the second, and that gain is counted. One that runs out of steps may have up to 50 meV left. The size correction (after Kumagai and Oba) uses a static permittivity of 14.7 to 16.5 by axis. Of three sites it is on the one that is lowest at a charge of +1, by 0.20 and 0.26 eV in PBEsol. Its other charges were started only there, and on another site its levels may differ."], "structure": {"cell": {"a": 5.716, "b": 5.952, "c": 6.644, "alpha": 72.94, "beta": 67.99, "gamma": 64.38}, "sites": [["Sr", "2i", 0.0839, 0.1851, 0.1699], ["Sr", "2i", 0.3416, 0.557, 0.3032], ["Cr", "2i", 0.3617, 0.0575, 0.6819], ["N", "2i", 0.1327, 0.3542, 0.7372], ["N", "2i", 0.3089, 0.9163, 0.4923], ["N", "2i", 0.4003, 0.8377, 0.909]], "relaxed_in": "r²SCAN", "starting_structure": "a measured one from the Crystallography Open Database"}, "values": {"host_band_gap_eV": 1.95, "stable_charges": [1, 0], "transition_levels": [{"charges": "+1/0", "above_valence_band_eV": 1.26, "below_conduction_band_eV": 0.7}], "formation_energy_with_fermi_level_at_valence_band_top_eV": {"+1": -0.37, "0": 0.89}, "formation_energy_with_fermi_level_in_mid_gap_eV": 0.61, "growth_for_these_energies": {"favours_the_defect": "most", "chemical_potentials_from_elements_at_0_K_eV": {"N": -1.98}, "in_equilibrium_with": ["elemental Cr", "solid Sr₃CrN₃ from the Materials Project"]}, "opposite_growth": {"chemical_potentials_from_elements_at_0_K_eV": {"N": -1.03}, "in_equilibrium_with": ["N₂ gas at 1000 K and 1 bar"], "adds_to_formation_energy_eV": 0.95}, "unpaired_electrons": {"+1": 0, "0": 1}, "capture_of_a_carrier": {"charge_before": 0, "captures": "hole", "zero_phonon_line_eV": 1.26, "relaxation_energy_eV": 0.39, "mean_phonon_energy_meV": 71, "huang_rhys_factor": 5.5, "classical_barrier_to_nonradiative_capture_eV": 0.49, "emission_peak_if_radiative_eV": 0.87, "emission_width_at_300_K_eV": 0.42}}, "ground_state": {"method": "r²SCAN", "program": "our DFT code", "energy_above_hull_meV_per_atom": 0, "magnetic_order": "none"}, "notes_on_the_results": {"notes": ["Aligned by the mean electrostatic potential, HSE06's valence-band top lies 0.69 eV below r²SCAN's, and its conduction-band bottom 0.34 eV above r²SCAN's, whose gap is 0.93 eV with the supercell's settings. Unless it is said below, a deep level stays put while those edges move, so its depth changes by that edge's shift.", "At a charge of +1, its nearest Cr (at first 1.70 Å away) moves about 0.15 Å outwards. At a charge of 0, with one unpaired electron and 76% of the atoms' spin on one Cr, its nearest Cr (at first 1.70 Å away) moves about 0.15 Å outwards.", "At a charge of 0 the defect can capture a hole from the valence-band top, which frees 1.26 eV. The atoms then move, by 1.4 amu^½ Å in mass-weighted distance, and give 0.39 eV to phonons, so the emission peaks at 0.87 eV. Of that relaxation, 0.17 eV is the correction for the cell's size, mostly for the ions' polarisation beyond it. The motion and its forces are only those within the cell. By the forces that set off that motion, the phonons' mean energy is 71 meV, and so the Huang–Rhys factor is 5.5. That makes the band 0.39 eV wide at half its height in the cold, and 0.42 eV at 300 K. The two states' parabolas cross 0.49 eV up, which is the classical barrier to capture without light. Any error in HSE06's gap passes into these energies. Stiff modes rule the phonons' mean energy, so the Huang–Rhys factor is a lower bound. The hole is taken from its band's edge, though by this method it first traps itself in this crystal, by 0.28 eV, which would lower the zero-phonon line by as much. In our tests in GaN, this method's emission peaks were 0.15 to 0.9 eV too low.", "N₂ is taken as no richer than at 1000 K and 1 bar, and all else is at 0 K. With the Fermi level less than 0.37 eV above the valence-band top its energy is below zero, so it would form until it had pushed the Fermi level back.", "The remaining notes are on the crystal's structure and ground state.", "At its size, the gap in r²SCAN is typically 20 to 40% too narrow, by our tests, and can be under half the real one."]}, "run_times": {"this_property": ["Our DFT code, r²SCAN single point (12 atoms, 48 k-points): 9 s on 4 vCPUs (AMD EPYC).", "Our DFT code, HSE06 single point with band energies (12 atoms, 100 k-points, bands at 6 k-points): 2.6 min on 16 vCPUs (AMD EPYC).", "Our DFT code, r²SCAN single point with band energies (12 atoms, 100 k-points, bands at 4 k-points): 16 s on 4 vCPUs (AMD EPYC).", "Our DFT code, r²SCAN DFPT Γ-point phonons, permittivity and Born charges with their ground state (12 atoms, 120 k-points, further k-points of its own for the field's response): 59 s on 16 vCPUs (AMD EPYC).", "pydefect, finite-size charge corrections, 20 runs: 2 to 7 s each on 4 vCPUs, summing to 51 s.", "Its runs, timed or not, include those on the perfect crystal, and any on an element, but not those behind its hull of competing phases."]}}